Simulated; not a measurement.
{"formula": "Co3Te8", "space_group": "R-3", "property": "Bader charges", "method": {"name": "r²SCAN, with Bader's analysis of the density", "program": "our DFT code", "known_error": "In our tests on over 100 crystals, our DFT code's and VASP's mean charges of an element differed by 0.01 e in the median, and by about 0.3 e at most, in perchlorates, where our DFT code's match a calculation with all the electrons."}, "notes": ["A Bader charge is not an oxidation state: in a salt it's usually smaller, and in an alloy it also counts how the atoms share the space.", "Our own script averages the atoms' charges, and gives any maximum of the density on a bond between two like atoms of a non-metal or metalloid to those atoms.", "Electrons between the atoms, as in an electride, count as an atom's unless the density has a maximum there.", "The values leave out spin–orbit coupling.", "The remaining notes are on the crystal's structure and ground state.", "r²SCAN can give a metal moments that are too large, or that the real one lacks, and can choose the wrong order."], "caution": "The crystal's structure or ground state is in some doubt; see the notes after the results.", "values": {"mean_charges_e": {"Co": 0.2, "Te": -0.08}, "mean_basin_volumes_Å3": {"Co": 12.6, "Te": 27.6}}, "structure": {"cell": {"a": 9.087, "c": 10.841}, "sites": [["Co", "9d", 0.5, 0, 0.5], ["Te", "6c", 0, 0, 0.1329], ["Te", "18f", 0.0041, 0.2599, 0.6255]], "relaxed_in": "r²SCAN", "starting_structure": "a calculated one, made by putting other elements into a structure from the Materials Project or the Crystallography Open Database and relaxing it with the learned potential PET-OMat"}, "ground_state": {"method": "r²SCAN", "program": "our DFT code", "energy_above_hull_meV_per_atom": 39, "magnetic_order": "ferromagnetic", "kind_of_order_is_decided_in_this_method": false}, "notes_on_the_results": {"notes": ["The remaining notes are on the crystal's structure and ground state.", "The magnetic order is undecided, since the lowest states are too close to rank with confidence."]}, "run_times": {"this_property": ["Our DFT code, r²SCAN single point with Bader charges (11 atoms, 432 k-points, spin-polarised): 63 s on 16 vCPUs (AMD EPYC)."]}}